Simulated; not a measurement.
{"formula": "V3Co2Ga2", "space_group": "R-3m", "property": "magnetocrystalline anisotropy and orbital moments", "method": {"name": "r²SCAN with spin–orbit coupling, in the projected form, by second variation, summed by tetrahedra", "program": "dft", "known_error": "On 20 ferromagnetic metals in our tests, given their measured structures and orders, it had the measured easy direction for 16 and the anisotropy constant within a factor of two for 10, but another order can reverse its sign. r²SCAN has no unique form for spins that can tilt. On 60 random magnets with small cells, in the DFT code but with smearing, older PAW data and coarser k-meshes, the spin–orbit part in its multicollinear form, which we trust less, differed from the projected form's by a median of 21%, and had the other sign for 6. In the projected form, second variation came within 10% of self-consistent runs for 56 of the 58 of those that had both."}, "notes": ["The anisotropy is for 0 K, and includes the dipolar energy. We haven't tested the orbital moments against measurements.", "The remaining notes are on the crystal's structure and ground state.", "r²SCAN puts the magnetic metals Cr, Fe and Co too low in energy beside many of their compounds, so one that has been made can seem unstable, most of all where that element is among its competing phases.", "r²SCAN can give a metal moments that are too large, or that the real one lacks, and can choose the wrong order."], "caution": "Some of these results are doubtful; see the notes after them.", "values": {"anisotropy_constant_MJ_per_m3": 0.065, "anisotropy_energy_meV_per_magnetic_atom": 0.009, "easy_axis": "c", "direction_is_clear_of_the_k_point_error": true, "orbital_moments_μB": {"spins along c": {"V1": 0.011, "V2": -0.012, "Co": 0.025}, "spins along a": {"V1": -0.005, "V2": -0.006, "Co": 0.026}}}, "structure": {"cell": {"a": 4.136, "c": 17.858}, "sites": [["V", "3a", 0, 0, 0], ["V", "6c", 0, 0, 0.1505], ["Co", "6c", 0, 0, 0.2847], ["Ga", "6c", 0, 0, 0.4222]], "relaxed_in": "r²SCAN", "starting_structure": "a calculated one from the Alexandria database"}, "ground_state": {"method": "r²SCAN", "program": "dft", "energy_above_hull_meV_per_atom": 96, "magnetic_order": "antiferromagnetic"}, "notes_on_the_results": {"notes": ["In the calculated order, spins are parallel out to 2.40 Å, and opposed in all of the V2–V2 pairs at 2.46 Å and in none of the Co–Co pairs at 2.95 Å. That leaves out the V atoms with smaller moments. An element's sites are numbered as they come in the structure. The real crystal's pattern can be another.", "Spin–orbit coupling is added to the collinear state by second variation. In r²SCAN the spin moments within atomic spheres are V1 ±0.45, V2 ±1.03, Co ±0.93 μB. The magnetic atoms are taken to be those of V2 and Co.", "The easy axis is c. Spins at right angles to it, along a, cost 0.0090 meV per magnetic atom more, so K = 0.065 MJ/m³, to within about 0.032 from the k-points and how they are summed.", "In meV per magnetic atom, the energy along a less that along c is made of −0.0001 from spin–orbit coupling in second variation with smearing, +0.0088 from removing the smearing and +0.0003 from the dipolar fields between the atoms (without a sample's shape). Half the change in each element's spin–orbit energy is V −0.0134, Co +0.0058, Ga +0.0070. That splits what two elements cause together equally between them, and would add up to the first part if second order were exact. The shares leave out what removing the smearing adds, so they are at best a rough guide to which element causes the anisotropy.", "Orbital moments are means over a site's atoms, projected on orthogonalised (Löwdin) atomic orbitals, in second variation, and positive where parallel to the atom's spin.", "The elements' parts nearly cancel, so second variation may be far off a self-consistent result.", "The dipolar part is summed over the spin density of the run without spin–orbit coupling. It leaves out each atom's field on itself, taking an atom to be all the points that lie nearest to it.", "In its projected form, r²SCAN sees the spin density only along the direction that is being tested, so a tilt of the spins away from that direction has no exchange field.", "By the DFT code's own check, second variation's spin–orbit part may be off even in sign, through terms of higher order in the coupling or too coarse a k-mesh.", "The finest k-mesh has 3,136 points. The directions' energies are summed on it by tetrahedra, which have no smearing but converge more slowly with the k-mesh. The density, the spin and orbital moments and the elements' shares have a Gaussian smearing of 0.1 eV. The PAW data and the cutoff, of 561 eV, are the defaults of the DFT code."]}, "run_times": {"this_property": ["r²SCAN single point (14 atoms, 392 k-points, spin-polarised): 31 s on 8 vCPUs (Intel Xeon).", "NumPy and SciPy, dipolar sum over the spin density: 5 s on 8 vCPUs (Intel Xeon).", "r²SCAN single point with force-theorem magnetic anisotropy, continued from the converged state, 2 runs (14 atoms, 392 k-points, spin-polarised): 2.0 min and 8.5 min (3,136-point k-mesh for the non-self-consistent bands) on 8 vCPUs (Intel Xeon).", "Together these used 89 vCPU-minutes."]}}